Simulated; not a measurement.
{"formula": "GaAs", "space_group": "F-43m", "property": "the formation energy and the cohesive energy", "method": {"name": "the RPA on formation and cohesion, starting from the crystal as relaxed in r²SCAN", "program": "VASP 6.6.1", "as_run": ["VASP calculated the energy by the RPA, with exact exchange, on r²SCAN's orbitals, for the structure that r²SCAN relaxed, and moved no atom."], "by_quantity": ["formation energy: RPA; from grey As", "cohesive energy: RPA"], "in_general": "Exact exchange plus correlation in the random-phase approximation (RPA), on r²SCAN's orbitals, for the relaxed crystal, its elements and most free atoms, without vibrations. It takes metals and magnets. In our tests it missed 41 measured formation enthalpies by 0.05 eV per atom on average, and r²SCAN by 0.07. Twelve light insulators' cohesive energies were 0.1 to 0.4 eV per atom below the measurements in Goldzak et al. (2022). VASP gives the exchange and correlation energies. In a second check, our DFT code repeats them for the crystal and most elements, but no free atom. Our own scripts combine and extrapolate runs with several cutoffs, k-meshes, boxes and frozen cores.", "caveats": ["The error is judged from the changes with the k-mesh and from tests against a second program. The cohesive energy's error also has an allowance for the free atoms, which is largest, and partly a guess, for an open d shell. Both errors leave out the RPA's own error.", "The RPA's orbitals, r²SCAN's and not PBEsol's, were chosen here partly because they matched measured energies and volumes slightly better, in tests that may have included this crystal."]}, "notes": ["VASP calculated the energy by the RPA, with exact exchange, on r²SCAN's orbitals, for the structure that r²SCAN relaxed, and moved no atom.", "The error is judged from the changes with the k-mesh and from tests against a second program. The cohesive energy's error also has an allowance for the free atoms, which is largest, and partly a guess, for an open d shell. Both errors leave out the RPA's own error. Between two forms of one formula the elements cancel, which usually leaves an error of 0.01 to 0.025 eV per atom. The calculations went as far as 125 k-points for GaAs."], "structure": {"cell": {"a": 5.666}, "sites": [["Ga", "4a", 0, 0, 0], ["As", "4c", 0.25, 0.25, 0.25]], "relaxed_in": "r²SCAN", "starting_structure": "a measured one from the Crystallography Open Database"}, "values": {"formation_energy_by_the_RPA_in_eV_per_atom": "-0.44 (from grey As)", "cohesive_energy_by_the_RPA_in_eV_per_atom": 3.21}, "notes_on_the_results": {"notes": ["Formation energy by the RPA: −0.44 ± 0.03 eV per atom, from α-Ga (space group Cmce) and grey As (space group R-3m), whose energies were found beforehand. Solid Ga and As are as r²SCAN+rVV10 relaxed them.", "r²SCAN itself gives a formation energy of −0.454 eV per atom, from black As (space group Cmce, not its usual form).", "Cohesive energy by the RPA: 3.21 ± 0.06 eV per atom, from free atoms, without zero-point motion. For comparison, it gives 2.72 for α-Ga and 2.82 for grey As, in eV per atom.", "r²SCAN itself gives a cohesive energy of 3.31 eV per atom."], "on_the_method": {"uncertainty_of_the_calculation": {"formation energy": "0.03 eV per atom", "cohesive energy": "0.06 eV per atom"}}}, "run_times": {"this_calculation": ["Choice of k-meshes: 1 s on 4 vCPUs (AMD EPYC).", "VASP, r²SCAN ground state, 5 runs (2 atoms): from 8 s (32 k-points) to 15 s (864 k-points) on 16 vCPUs, summing to 54 s.", "VASP, RPA@r²SCAN total energy with its ground state (2 atoms, 32 k-points, 540 eV cutoff, all bands, 360 eV response cutoff): 5.5 min on 16 vCPUs (AMD EPYC).", "VASP, EXX@r²SCAN energy with its ground state, 2 runs (2 atoms, 3×3×3 k-mesh): 9 to 17 s each on 16 vCPUs (AMD EPYC).", "VASP, RPA@r²SCAN total energy at reduced cutoffs with its ground state, 3 runs (2 atoms, 400 eV cutoff, bands to 220 eV, 150 eV response cutoff): from 44 s (32 k-points) to 89 s (5×5×5 k-mesh) on 16 vCPUs, summing to 3.0 min.", "Together these used 2.6 vCPU-hours."]}}